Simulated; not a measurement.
{"formula": "Sr5Cd2Sb5F", "space_group": "Cmcm", "property": "surface energy and work function", "of": {"face": "(0 0 1)", "terminations": ["Sr, with Cd at 0.50 Å beneath it as cut", "Sb, with Sr2SbF at 1.41 Å beneath it as cut"]}, "method": {"name": "r²SCAN+rVV10 on a slab", "program": "dft", "known_error": "In our r²SCAN tests, work functions were 0.2 eV too low on average and up to 0.7 (37 faces of 16 crystals), and five elements' mean surface energies within 21% of measurement; compounds' are untested."}, "notes": ["The surface stress is rough: in our test on one face of a metal, it went from 0.8 to 1.9 N/m with the mesh and the thickness.", "The cut breaks 9.5 Sr–Sb (3.30 to 3.58 Å), 3.8 Cd–Sb (2.94 to 2.99 Å), 3.8 Sr–Cd (3.48 Å) and 1.9 Sr–F (2.51 Å) bonds per nm², for the two new faces together.", "The slab's two sides differ, so its energy and stress are their means, and any pair of numbers is in the order of the terminations.", "The slab is bare and stoichiometric. A learned potential (PET-OMat) chose its cut and starting positions, from which r²SCAN+rVV10 relaxed it, with its middle held. A reconstruction may have been missed, and no other thickness was tried.", "The values leave out spin–orbit coupling."], "caution": "Some of these results are doubtful; see the notes after them.", "structure": {"cell": {"a": 4.753, "b": 22.161, "c": 14.777}, "sites": [["Sr", "4a", 0, 0, 0], ["Sr", "4c", 0, 0.0976, 0.25], ["Sr", "4c", 0, 0.8988, 0.25], ["Sr", "8f", 0, 0.2716, 0.12], ["Cd", "8f", 0, 0.3686, 0.586], ["Sb", "4c", 0, 0.7068, 0.25], ["Sb", "8f", 0, 0.1494, 0.5189], ["Sb", "8f", 0, 0.4954, 0.6546], ["F", "4c", 0, 0.3444, 0.25]], "relaxed_in": "r²SCAN+rVV10", "starting_structure": "a measured one from the Crystallography Open Database", "slab": {"atoms": 26, "thickness_A": 14.8, "surface_cell": {"a": 4.75, "b": 11.33, "gamma": 77.9}}}, "values": {"mean_surface_energy_J_per_m2": 0.9, "work_function_eV": [2.27, 4.31], "mean_tensile_surface_stress_averaged_over_directions_N_per_m": 0.5, "outer_atoms_move_out_from_slab_middle_A": [{"Sr": -0.25}, {"Sb": -0.02}]}, "ground_state": {"method": "r²SCAN+rVV10", "program": "dft", "energy_above_hull_meV_per_atom": 0, "magnetic_order": "none"}, "notes_on_the_results": {"notes": ["Relaxing moves Cd atoms by up to 1.2 Å, so the values are of a face that has rearranged, and may no longer end as it was cut.", "Another cut of this face gives 0.86 J/m², as the mean of its two sides.", "Another cut of this face gives 0.92 J/m², as the mean of its two sides.", "The remaining notes are on the crystal's structure and ground state.", "The ground state's bands, in r²SCAN+rVV10, touch or overlap only slightly, and that functional can close a real gap."]}, "run_times": {"this_property": ["The learned potential PET-OMat, first guess at the structure, which DFT may not use (26 atoms): 12 s on 4 vCPUs (AMD EPYC).", "The learned potential PET-OMat, screening and relaxations of candidate slabs, 4 runs: from 9 s (at most 112 atoms) to 9.4 min (at most 112 atoms, 13 faces) on 16 vCPUs (AMD EPYC), summing to 12 min.", "r²SCAN+rVV10 relaxation in a fixed cell, 6 runs (cell with vacuum): from 63 s (26 atoms, 24 k-points, 5 steps) to 8.6 min (52 atoms, 16 k-points, 10 steps) on 16 vCPUs (Intel Xeon), summing to 29 min.", "r²SCAN+rVV10 single point, 11 runs: from 86 s (26 atoms, 48 k-points, cell with vacuum) to 8.4 min (26 atoms, 336 k-points) on 16 vCPUs (Intel Xeon), summing to 41 min.", "Together these used 22 vCPU-hours.", "These runs were for 6 cuts of its faces together."]}}